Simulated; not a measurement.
{"material": "amorphous Hf₀.₆La₀.₄O₁.₈ on GaN", "family": "amorphous insulators on GaN and silicon carbide", "design": {"channel": "GaN", "host": "Hf", "guest": "La", "share": 0.4, "nitrogen": 0}, "what": "one periodic stack of amorphous Hf₀.₆La₀.₄O₁.₈ and GaN(0001), with two interfaces", "formula": "Ga120Hf21La14H18N120O72", "method": "Quenched from the melt with the learned potential PET-MAD, and partly relaxed in r²SCAN with the channel's inner planes held. The barriers use this stack's line-up, HSE06 edges for the channel, and dielectric-dependent PBE0 edges for the vibrating glass. The channel is two mirrored halves, whose backs are capped with hydrogen and face each other across a gap.", "check_against_measurements": {"summary": "Barriers for holes were compared with 18 photoemission values from three groups, mostly of simple oxides on GaN. A change of insulator within one group's values was 0.63 eV off, against 1.03 eV for predicting no change, but among the metal oxides alone it was hardly better than predicting no change. Barriers for electrons failed the same check (1.6 eV off, no better than no change), and oxynitrides, the interface's own dipole and the other properties are unchecked.", "properties": {"barrier for holes": {"bar": "missed, with an error in a change of 0.63 eV, where 0.5 was allowed and predicting no change gives 1.03", "least_change_taken_as_resolved": "0.65 eV"}}, "failed": {"barrier for electrons": "an error in a change of 1.63 eV, against a bar of 0.50 and 1.60 for predicting no change"}}, "known_limit": "Against 12 measured cases on GaN and SiC, ten of this method's conduction edges were within about 0.8 eV, as often high as low. MgO's was about 3 eV too low, and that of an oxide of Al and Ti 1.5 eV too high. So a change in the barrier for electrons between insulators was no better than predicting none.", "caveats": ["By our own rule, a cell is partly crystallised if its cations' strongest Bragg peak is over half a perfect crystal's. Glassy ones have 0.15 to 0.4 of it, and some lie between.", "The hybrid's gaps of these glasses can miss those of real films by about 2 eV either way. Silica's is 9.9 eV against a measured 8.9 (Afanas'ev and Stesmans, 2000), and MgO's barriers on GaN are 2.3 eV for holes and 0.1 for electrons, against a measured 1.2 and 2.8 (Supardan and colleagues, 2019)."], "against_photoemission": "This very pair wasn't compared. In the check's HfO₂ on GaN, the barrier for holes is 0.31 eV above the median of 2 series of measurements (whose values span 1.3 eV). This design may miss by another amount.", "quench_ps": 13.8, "partly_crystallised": false, "strongest_bragg_peak_of_the_cations": 0.354, "barriers_ev": {"electrons": 1.599, "holes": 1.081}, "r2scan_gap_at_one_k_point_ev": 2.426, "largest_force_left_ev_angstrom": 0.079, "structure_from_learned_potential": {"lattice_angstrom": [[9.567, 5.524, 0.0], [-9.567, 5.524, 0.0], [0.0, 0.0, 45.427]], "sites_fractional": [["Ga", 0.9973, 0.4933, 0.6176], ["Ga", 0.1731, 0.8356, 0.6177], ["Ga", 0.9978, 0.9938, 0.618], ["Ga", 0.164, 0.3274, 0.6164], ["Ga", 0.3293, 0.6633, 0.6179], ["Ga", 0.3364, 0.1666, 0.6176], ["Ga", 0.4984, 0.4977, 0.6176], ["Ga", 0.6645, 0.8335, 0.6183], ["Ga", 0.5035, 0.0027, 0.6149], ["Ga", 0.6693, 0.3316, 0.6181], ["Ga", 0.8301, 0.663, 0.6202], ["Ga", 0.8339, 0.162, 0.6146], ["N", 0.163, 0.6639, 0.6041], ["N", 0.3352, 0.0011, 0.6028], ["N", 0.1669, 0.162, 0.6037], ["N", 0.331, 0.4962, 0.6034], ["N", 0.4968, 0.8304, 0.6037], ["N", 0.5009, 0.3325, 0.6037], ["N", 0.6659, 0.6664, 0.6049], ["N", 0.833, 0.994, 0.6028], ["N", 0.6702, 0.1675, 0.602], ["N", 0.8343, 0.5006, 0.6041], ["N", 0.0004, 0.8275, 0.6049], ["N", 0.0005, 0.3307, 0.6027], ["Ga", 0.1661, 0.6663, 0.5608], ["Ga", 0.3331, 0.0002, 0.56], ["Ga", 0.1667, 0.1658, 0.5606], ["Ga", 0.3333, 0.4996, 0.5605], ["Ga", 0.4997, 0.8324, 0.5605], ["Ga", 0.5002, 0.3332, 0.5607], ["Ga", 0.6671, 0.6667, 0.5612], ["Ga", 0.8334, 0.9986, 0.5601], ["Ga", 0.6673, 0.1676, 0.5596], ["Ga", 0.8335, 0.5005, 0.561], ["Ga", 0.9997, 0.8319, 0.5613], ["Ga", 0.0004, 0.3336, 0.5599], ["N", 0.0, 0.5, 0.5464], ["N", 0.1667, 0.8333, 0.5464], ["N", 0.0, 0.0, 0.5464], ["N", 0.1667, 0.3333, 0.5464], ["N", 0.3333, 0.6667, 0.5464], ["N", 0.3333, 0.1667, 0.5464], ["N", 0.5, 0.5, 0.5464], ["N", 0.6667, 0.8333, 0.5464], ["N", 0.5, 0.0, 0.5464], ["N", 0.6667, 0.3333, 0.5464], ["N", 0.8333, 0.6667, 0.5464], ["N", 0.8333, 0.1667, 0.5464], ["Ga", 0.0, 0.5, 0.5033], ["Ga", 0.1667, 0.8333, 0.5033], ["Ga", 0.0, 0.0, 0.5033], ["Ga", 0.1667, 0.3333, 0.5033], ["Ga", 0.3333, 0.6667, 0.5033], ["Ga", 0.3333, 0.1667, 0.5033], ["Ga", 0.5, 0.5, 0.5033], ["Ga", 0.6667, 0.8333, 0.5033], ["Ga", 0.5, 0.0, 0.5033], ["Ga", 0.6667, 0.3333, 0.5033], ["Ga", 0.8333, 0.6667, 0.5033], ["Ga", 0.8333, 0.1667, 0.5033], ["N", 0.1667, 0.6667, 0.4892], ["N", 0.3333, 1.0, 0.4892], ["N", 0.1667, 0.1667, 0.4892], ["N", 0.3333, 0.5, 0.4892], ["N", 0.5, 0.8333, 0.4892], ["N", 0.5, 0.3333, 0.4892], ["N", 0.6667, 0.6667, 0.4892], ["N", 0.8333, 1.0, 0.4892], ["N", 0.6667, 0.1667, 0.4892], ["N", 0.8333, 0.5, 0.4892], ["N", 0.0, 0.8333, 0.4892], ["N", 1.0, 0.3333, 0.4892], ["Ga", 0.1667, 0.6667, 0.4461], ["Ga", 0.3333, 1.0, 0.4461], ["Ga", 0.1667, 0.1667, 0.4461], ["Ga", 0.3333, 0.5, 0.4461], ["Ga", 0.5, 0.8333, 0.4461], ["Ga", 0.5, 0.3333, 0.4461], ["Ga", 0.6667, 0.6667, 0.4461], ["Ga", 0.8333, 1.0, 0.4461], ["Ga", 0.6667, 0.1667, 0.4461], ["Ga", 0.8333, 0.5, 0.4461], ["Ga", 0.0, 0.8333, 0.4461], ["Ga", 1.0, 0.3333, 0.4461], ["N", 0.0, 0.5, 0.432], ["N", 0.1667, 0.8333, 0.432], ["N", 0.0, 0.0, 0.432], ["N", 0.1667, 0.3333, 0.432], ["N", 0.3333, 0.6667, 0.432], ["N", 0.3333, 0.1667, 0.432], ["N", 0.5, 0.5, 0.432], ["N", 0.6667, 0.8333, 0.432], ["N", 0.5, 0.0, 0.432], ["N", 0.6667, 0.3333, 0.432], ["N", 0.8333, 0.6667, 0.432], ["N", 0.8333, 0.1667, 0.432], ["Ga", 0.0, 0.5, 0.389], ["Ga", 0.1667, 0.8333, 0.389], ["Ga", 0.0, 0.0, 0.389], ["Ga", 0.1667, 0.3333, 0.389], ["Ga", 0.3333, 0.6667, 0.389], ["Ga", 0.3333, 0.1667, 0.389], ["Ga", 0.5, 0.5, 0.389], ["Ga", 0.6667, 0.8333, 0.389], ["Ga", 0.5, 0.0, 0.389], ["Ga", 0.6667, 0.3333, 0.389], ["Ga", 0.8333, 0.6667, 0.389], ["Ga", 0.8333, 0.1667, 0.389], ["N", 0.1667, 0.6667, 0.3749], ["N", 0.3333, 1.0, 0.3749], ["N", 0.1667, 0.1667, 0.3749], ["N", 0.3333, 0.5, 0.3749], ["N", 0.5, 0.8333, 0.3749], ["N", 0.5, 0.3333, 0.3749], ["N", 0.6667, 0.6667, 0.3749], ["N", 0.8333, 1.0, 0.3749], ["N", 0.6667, 0.1667, 0.3749], ["N", 0.8333, 0.5, 0.3749], ["N", 0.0, 0.8333, 0.3749], ["N", 1.0, 0.3333, 0.3749], ["H", 0.3333, 1.0, 0.3524], ["H", 0.1667, 0.1667, 0.3524], ["H", 0.3333, 0.5, 0.3524], ["H", 0.5, 0.8333, 0.3524], ["H", 0.6667, 0.6667, 0.3524], ["H", 0.6667, 0.1667, 0.3524], ["H", 0.8333, 0.5, 0.3524], ["H", 0.0, 0.8333, 0.3524], ["H", 1.0, 0.3333, 0.3524], ["Ga", 0.99, 0.4994, 0.0016], ["Ga", 0.1747, 0.8343, 0.9962], ["Ga", 0.9993, 0.0039, 0.0002], ["Ga", 0.1657, 0.3386, 0.9973], ["Ga", 0.3396, 0.6709, 0.999], ["Ga", 0.3284, 0.1689, 0.9999], ["Ga", 0.5031, 0.5006, 0.0004], ["Ga", 0.6662, 0.8313, 0.0042], ["Ga", 0.5032, 0.0061, 0.001], ["Ga", 0.6638, 0.3326, 0.0031], ["Ga", 0.8397, 0.677, 0.0002], ["Ga", 0.8331, 0.1716, 0.9997], ["N", 0.1683, 0.6665, 0.0122], ["N", 0.3328, 0.0025, 0.0132], ["N", 0.1644, 0.1721, 0.0132], ["N", 0.3351, 0.5027, 0.0129], ["N", 0.4997, 0.8371, 0.0145], ["N", 0.4951, 0.3321, 0.0148], ["N", 0.6689, 0.6659, 0.0154], ["N", 0.8332, 0.003, 0.0146], ["N", 0.6683, 0.1684, 0.0154], ["N", 0.8271, 0.5043, 0.0155], ["N", 0.0108, 0.841, 0.0131], ["N", 1.0, 0.3359, 0.0138], ["Ga", 0.1673, 0.6674, 0.0563], ["Ga", 0.3324, 0.9999, 0.0566], ["Ga", 0.1665, 0.1679, 0.0566], ["Ga", 0.3332, 0.5001, 0.0565], ["Ga", 0.4992, 0.8336, 0.0576], ["Ga", 0.4989, 0.3331, 0.0575], ["Ga", 0.6672, 0.6655, 0.0579], ["Ga", 0.8341, 0.0012, 0.0575], ["Ga", 0.6673, 0.1665, 0.0579], ["Ga", 0.8326, 0.5009, 0.0579], ["Ga", 0.0023, 0.8346, 0.0566], ["Ga", 0.0005, 0.3333, 0.0568], ["N", 0.0, 0.5, 0.0713], ["N", 0.1667, 0.8333, 0.0713], ["N", 0.0, 0.0, 0.0713], ["N", 0.1667, 0.3333, 0.0713], ["N", 0.3333, 0.6667, 0.0713], ["N", 0.3333, 0.1667, 0.0713], ["N", 0.5, 0.5, 0.0713], ["N", 0.6667, 0.8333, 0.0713], ["N", 0.5, 0.0, 0.0713], ["N", 0.6667, 0.3333, 0.0713], ["N", 0.8333, 0.6667, 0.0713], ["N", 0.8333, 0.1667, 0.0713], ["Ga", 0.0, 0.5, 0.1143], ["Ga", 0.1667, 0.8333, 0.1143], ["Ga", 0.0, 0.0, 0.1143], ["Ga", 0.1667, 0.3333, 0.1143], ["Ga", 0.3333, 0.6667, 0.1143], ["Ga", 0.3333, 0.1667, 0.1143], ["Ga", 0.5, 0.5, 0.1143], ["Ga", 0.6667, 0.8333, 0.1143], ["Ga", 0.5, 0.0, 0.1143], ["Ga", 0.6667, 0.3333, 0.1143], ["Ga", 0.8333, 0.6667, 0.1143], ["Ga", 0.8333, 0.1667, 0.1143], ["N", 0.1667, 0.6667, 0.1284], ["N", 0.3333, 1.0, 0.1284], ["N", 0.1667, 0.1667, 0.1284], ["N", 0.3333, 0.5, 0.1284], ["N", 0.5, 0.8333, 0.1284], ["N", 0.5, 0.3333, 0.1284], ["N", 0.6667, 0.6667, 0.1284], ["N", 0.8333, 1.0, 0.1284], ["N", 0.6667, 0.1667, 0.1284], ["N", 0.8333, 0.5, 0.1284], ["N", 0.0, 0.8333, 0.1284], ["N", 1.0, 0.3333, 0.1284], ["Ga", 0.1667, 0.6667, 0.1715], ["Ga", 0.3333, 1.0, 0.1715], ["Ga", 0.1667, 0.1667, 0.1715], ["Ga", 0.3333, 0.5, 0.1715], ["Ga", 0.5, 0.8333, 0.1715], ["Ga", 0.5, 0.3333, 0.1715], ["Ga", 0.6667, 0.6667, 0.1715], ["Ga", 0.8333, 1.0, 0.1715], ["Ga", 0.6667, 0.1667, 0.1715], ["Ga", 0.8333, 0.5, 0.1715], ["Ga", 0.0, 0.8333, 0.1715], ["Ga", 1.0, 0.3333, 0.1715], ["N", 0.0, 0.5, 0.1856], ["N", 0.1667, 0.8333, 0.1856], ["N", 0.0, 0.0, 0.1856], ["N", 0.1667, 0.3333, 0.1856], ["N", 0.3333, 0.6667, 0.1856], ["N", 0.3333, 0.1667, 0.1856], ["N", 0.5, 0.5, 0.1856], ["N", 0.6667, 0.8333, 0.1856], ["N", 0.5, 0.0, 0.1856], ["N", 0.6667, 0.3333, 0.1856], ["N", 0.8333, 0.6667, 0.1856], ["N", 0.8333, 0.1667, 0.1856], ["Ga", 0.0, 0.5, 0.2287], ["Ga", 0.1667, 0.8333, 0.2287], ["Ga", 0.0, 0.0, 0.2287], ["Ga", 0.1667, 0.3333, 0.2287], ["Ga", 0.3333, 0.6667, 0.2287], ["Ga", 0.3333, 0.1667, 0.2287], ["Ga", 0.5, 0.5, 0.2287], ["Ga", 0.6667, 0.8333, 0.2287], ["Ga", 0.5, 0.0, 0.2287], ["Ga", 0.6667, 0.3333, 0.2287], ["Ga", 0.8333, 0.6667, 0.2287], ["Ga", 0.8333, 0.1667, 0.2287], ["N", 0.1667, 0.6667, 0.2428], ["N", 0.3333, 1.0, 0.2428], ["N", 0.1667, 0.1667, 0.2428], ["N", 0.3333, 0.5, 0.2428], ["N", 0.5, 0.8333, 0.2428], ["N", 0.5, 0.3333, 0.2428], ["N", 0.6667, 0.6667, 0.2428], ["N", 0.8333, 1.0, 0.2428], ["N", 0.6667, 0.1667, 0.2428], ["N", 0.8333, 0.5, 0.2428], ["N", 0.0, 0.8333, 0.2428], ["N", 1.0, 0.3333, 0.2428], ["H", 0.3333, 1.0, 0.2652], ["H", 0.1667, 0.1667, 0.2652], ["H", 0.3333, 0.5, 0.2652], ["H", 0.5, 0.8333, 0.2652], ["H", 0.6667, 0.6667, 0.2652], ["H", 0.6667, 0.1667, 0.2652], ["H", 0.8333, 0.5, 0.2652], ["H", 0.0, 0.8333, 0.2652], ["H", 1.0, 0.3333, 0.2652], ["O", 0.7412, 0.6728, 0.7885], ["La", 0.56, 0.3712, 0.6905], ["Hf", 0.3417, 0.0962, 0.8687], ["Hf", 0.3647, 0.0039, 0.6839], ["O", 0.297, 0.3117, 0.7078], ["Hf", 0.3616, 0.97, 0.8048], ["O", 0.3188, 0.1714, 0.9581], ["O", 0.2048, 0.0081, 0.7081], ["O", 0.9795, 0.599, 0.729], ["O", 0.4736, 0.1647, 0.7798], ["O", 0.4677, 0.1632, 0.7185], ["O", 0.4961, 0.9198, 0.7725], ["O", 0.5114, 0.7235, 0.8597], ["O", 0.6705, 0.3349, 0.6575], ["La", 0.1184, 0.5287, 0.9341], ["O", 0.5886, 0.8708, 0.9153], ["O", 0.9855, 0.466, 0.6589], ["O", 0.4606, 0.6289, 0.7089], ["La", 0.3739, 0.7189, 0.7412], ["Hf", 0.9528, 0.4338, 0.8654], ["O", 0.7255, 0.424, 0.7749], ["O", 0.3759, 0.5322, 0.9036], ["O", 0.5212, 0.5087, 0.9597], ["O", 0.11, 0.6034, 0.8517], ["Hf", 0.9065, 0.0068, 0.7451], ["O", 0.9238, 0.5136, 0.9027], ["Hf", 0.5269, 0.654, 0.9342], ["Hf", 0.8827, 0.1406, 0.8098], ["O", 0.7783, 0.2127, 0.7051], ["O", 0.8706, 0.7099, 0.9601], ["O", 0.8198, 0.1562, 0.9592], ["O", 0.22, 0.9722, 0.8363], ["Hf", 0.2968, 0.6019, 0.8686], ["O", 0.3518, 0.2808, 0.8626], ["O", 0.4974, 0.0185, 0.9599], ["O", 0.351, 0.3287, 0.7651], ["Hf", 0.4007, 0.8638, 0.9291], ["La", 0.7048, 0.733, 0.6971], ["O", 0.672, 0.6657, 0.906], ["O", 0.5298, 0.4139, 0.8147], ["O", 0.4914, 0.1274, 0.8369], ["La", 0.1199, 0.5669, 0.8016], ["O", 0.1496, 0.3068, 0.6582], ["Hf", 0.1622, 0.3184, 0.7427], ["Hf", 0.6424, 0.2988, 0.8115], ["O", 0.9971, 0.689, 0.7919], ["O", 0.8376, 0.1494, 0.6552], ["Hf", 0.6667, 0.0169, 0.6818], ["O", 0.0094, 0.9877, 0.6581], ["Hf", 0.9631, 0.3034, 0.684], ["La", 0.2593, 0.2988, 0.8171], ["La", 0.2383, 0.2882, 0.9154], ["O", 0.1076, 0.4107, 0.8879], ["La", 0.5978, 0.496, 0.8649], ["Hf", 0.8635, 0.6296, 0.7582], ["Hf", 0.1533, 0.1314, 0.6829], ["O", 0.6677, 0.8142, 0.9637], ["La", 0.0432, 0.8806, 0.9286], ["O", 0.8228, 0.6604, 0.6617], ["Hf", 0.4788, 0.1787, 0.9379], ["O", 0.9788, 0.0072, 0.959], ["O", 0.7859, 0.7478, 0.8526], ["O", 0.3028, 0.6321, 0.6574], ["O", 0.6613, 0.5414, 0.732], ["O", 0.9647, 0.214, 0.7655], ["O", 0.0113, 0.1614, 0.7085], ["O", 0.3369, 0.1579, 0.6597], ["O", 0.7586, 0.4079, 0.8474], ["O", 0.7327, 0.9472, 0.7182], ["O", 0.4938, 0.6434, 0.7714], ["Hf", 0.3084, 0.1234, 0.749], ["O", 0.8739, 0.9716, 0.9035], ["O", 0.6387, 0.307, 0.9627], ["O", 0.9716, 0.3345, 0.8281], ["O", 0.1426, 0.4405, 0.7082], ["O", 0.754, 0.9877, 0.842], ["O", 0.5215, 0.0314, 0.6554], ["O", 0.272, 0.7234, 0.9003], ["O", 0.335, 0.7827, 0.8157], ["O", 0.2032, 0.8301, 0.9543], ["O", 0.2131, 0.8499, 0.6589], ["O", 0.2116, 0.4909, 0.7653], ["O", 0.1949, 0.0657, 0.8999], ["Hf", 0.319, 0.4936, 0.6806], ["La", 0.9566, 0.8552, 0.8165], ["O", 0.8067, 0.9542, 0.7838], ["O", 0.4819, 0.4929, 0.6586], ["O", 0.9451, 0.4916, 0.9629], ["O", 0.5343, 0.3261, 0.907], ["La", 0.6405, 0.1311, 0.7495], ["Hf", 0.5631, 0.5084, 0.7728], ["Hf", 0.7964, 0.9876, 0.9418], ["O", 0.6607, 0.8568, 0.6591], ["O", 0.4759, 0.9316, 0.7073], ["O", 0.1679, 0.3581, 0.9566], ["O", 0.2351, 0.9466, 0.7717], ["Hf", 0.7127, 0.8515, 0.8755], ["O", 0.7183, 0.1743, 0.7987], ["O", 0.2837, 0.5032, 0.8311], ["O", 0.4227, 0.0299, 0.9042], ["La", 0.0162, 0.6687, 0.6835], ["La", 0.5701, 0.8077, 0.8081], ["La", 0.7621, 0.5056, 0.9352], ["O", 0.0406, 0.1048, 0.8204], ["O", 0.8908, 0.8179, 0.7358], ["O", 0.3703, 0.6921, 0.9567], ["O", 0.1189, 0.109, 0.754]]}, "structure_after_r2scan": {"lattice_angstrom": [[9.567, 5.524, 0.0], [-9.567, 5.524, 0.0], [0.0, 0.0, 45.427]], "sites_fractional": [["Ga", 0.997, 0.4938, 0.6176], ["Ga", 0.1729, 0.8364, 0.6179], ["Ga", 0.9979, 0.9949, 0.618], ["Ga", 0.1639, 0.3283, 0.6167], ["Ga", 0.3288, 0.6639, 0.6178], ["Ga", 0.3361, 0.1676, 0.6177], ["Ga", 0.4974, 0.4986, 0.6177], ["Ga", 0.6643, 0.8347, 0.6185], ["Ga", 0.5032, 0.0036, 0.6152], ["Ga", 0.6689, 0.3325, 0.6182], ["Ga", 0.8292, 0.6638, 0.6202], ["Ga", 0.8336, 0.1626, 0.615], ["N", 0.1628, 0.6648, 0.6039], ["N", 0.3351, 0.002, 0.603], ["N", 0.1669, 0.1631, 0.6036], ["N", 0.3305, 0.4969, 0.6033], ["N", 0.4968, 0.8315, 0.6038], ["N", 0.5007, 0.3337, 0.6038], ["N", 0.6652, 0.6673, 0.6049], ["N", 0.8327, 0.9948, 0.6029], ["N", 0.6701, 0.1683, 0.6021], ["N", 0.8341, 0.5013, 0.604], ["N", 0.0002, 0.8285, 0.6048], ["N", 0.0001, 0.331, 0.6027], ["Ga", 0.1659, 0.6665, 0.5609], ["Ga", 0.3331, 0.0004, 0.5602], ["Ga", 0.1668, 0.1661, 0.5607], ["Ga", 0.3331, 0.4996, 0.5606], ["Ga", 0.4997, 0.8327, 0.5607], ["Ga", 0.5002, 0.3334, 0.5608], ["Ga", 0.667, 0.667, 0.5613], ["Ga", 0.8333, 0.9988, 0.5603], ["Ga", 0.6673, 0.1677, 0.5599], ["Ga", 0.8335, 0.5007, 0.5611], ["Ga", 0.9997, 0.832, 0.5614], ["Ga", 0.0004, 0.3336, 0.56], ["N", 0.0, 0.5, 0.5464], ["N", 0.1667, 0.8333, 0.5464], ["N", 0.0, 0.0, 0.5464], ["N", 0.1667, 0.3333, 0.5464], ["N", 0.3333, 0.6667, 0.5464], ["N", 0.3333, 0.1667, 0.5464], ["N", 0.5, 0.5, 0.5464], ["N", 0.6667, 0.8333, 0.5464], ["N", 0.5, 0.0, 0.5464], ["N", 0.6667, 0.3333, 0.5464], ["N", 0.8333, 0.6667, 0.5464], ["N", 0.8333, 0.1667, 0.5464], ["Ga", 0.0, 0.5, 0.5033], ["Ga", 0.1667, 0.8333, 0.5033], ["Ga", 0.0, 0.0, 0.5033], ["Ga", 0.1667, 0.3333, 0.5033], ["Ga", 0.3333, 0.6667, 0.5033], ["Ga", 0.3333, 0.1667, 0.5033], ["Ga", 0.5, 0.5, 0.5033], ["Ga", 0.6667, 0.8333, 0.5033], ["Ga", 0.5, 0.0, 0.5033], ["Ga", 0.6667, 0.3333, 0.5033], ["Ga", 0.8333, 0.6667, 0.5033], ["Ga", 0.8333, 0.1667, 0.5033], ["N", 0.1667, 0.6667, 0.4892], ["N", 0.3333, 1.0, 0.4892], ["N", 0.1667, 0.1667, 0.4892], ["N", 0.3333, 0.5, 0.4892], ["N", 0.5, 0.8333, 0.4892], ["N", 0.5, 0.3333, 0.4892], ["N", 0.6667, 0.6667, 0.4892], ["N", 0.8333, 1.0, 0.4892], ["N", 0.6667, 0.1667, 0.4892], ["N", 0.8333, 0.5, 0.4892], ["N", 0.0, 0.8333, 0.4892], ["N", 1.0, 0.3333, 0.4892], ["Ga", 0.1667, 0.6667, 0.4461], ["Ga", 0.3333, 1.0, 0.4461], ["Ga", 0.1667, 0.1667, 0.4461], ["Ga", 0.3333, 0.5, 0.4461], ["Ga", 0.5, 0.8333, 0.4461], ["Ga", 0.5, 0.3333, 0.4461], ["Ga", 0.6667, 0.6667, 0.4461], ["Ga", 0.8333, 1.0, 0.4461], ["Ga", 0.6667, 0.1667, 0.4461], ["Ga", 0.8333, 0.5, 0.4461], ["Ga", 0.0, 0.8333, 0.4461], ["Ga", 1.0, 0.3333, 0.4461], ["N", 0.0, 0.5, 0.432], ["N", 0.1667, 0.8333, 0.432], ["N", 0.0, 0.0, 0.432], ["N", 0.1667, 0.3333, 0.432], ["N", 0.3333, 0.6667, 0.432], ["N", 0.3333, 0.1667, 0.432], ["N", 0.5, 0.5, 0.432], ["N", 0.6667, 0.8333, 0.432], ["N", 0.5, 0.0, 0.432], ["N", 0.6667, 0.3333, 0.432], ["N", 0.8333, 0.6667, 0.432], ["N", 0.8333, 0.1667, 0.432], ["Ga", 0.0, 0.5, 0.389], ["Ga", 0.1667, 0.8333, 0.389], ["Ga", 0.0, 0.0, 0.389], ["Ga", 0.1667, 0.3333, 0.389], ["Ga", 0.3333, 0.6667, 0.389], ["Ga", 0.3333, 0.1667, 0.389], ["Ga", 0.5, 0.5, 0.389], ["Ga", 0.6667, 0.8333, 0.389], ["Ga", 0.5, 0.0, 0.389], ["Ga", 0.6667, 0.3333, 0.389], ["Ga", 0.8333, 0.6667, 0.389], ["Ga", 0.8333, 0.1667, 0.389], ["N", 0.1667, 0.6667, 0.3749], ["N", 0.3333, 1.0, 0.3749], ["N", 0.1667, 0.1667, 0.3749], ["N", 0.3333, 0.5, 0.3749], ["N", 0.5, 0.8333, 0.3749], ["N", 0.5, 0.3333, 0.3749], ["N", 0.6667, 0.6667, 0.3749], ["N", 0.8333, 1.0, 0.3749], ["N", 0.6667, 0.1667, 0.3749], ["N", 0.8333, 0.5, 0.3749], ["N", 0.0, 0.8333, 0.3749], ["N", 1.0, 0.3333, 0.3749], ["H", 0.3333, 1.0, 0.3524], ["H", 0.1667, 0.1667, 0.3524], ["H", 0.3333, 0.5, 0.3524], ["H", 0.5, 0.8333, 0.3524], ["H", 0.6667, 0.6667, 0.3524], ["H", 0.6667, 0.1667, 0.3524], ["H", 0.8333, 0.5, 0.3524], ["H", 0.0, 0.8333, 0.3524], ["H", 1.0, 0.3333, 0.3524], ["Ga", 0.9891, 0.4971, 0.0015], ["Ga", 0.1743, 0.833, 0.9959], ["Ga", 0.0005, 0.0022, 0.9998], ["Ga", 0.1663, 0.3379, 0.9974], ["Ga", 0.3406, 0.6704, 0.9988], ["Ga", 0.3288, 0.1687, 0.9998], ["Ga", 0.504, 0.4999, 0.0007], ["Ga", 0.6666, 0.8302, 0.0039], ["Ga", 0.5027, 0.0051, 0.0008], ["Ga", 0.6635, 0.3308, 0.0028], ["Ga", 0.8395, 0.6753, 0.0002], ["Ga", 0.8335, 0.1699, 0.9995], ["N", 0.1684, 0.6652, 0.012], ["N", 0.3325, 0.0016, 0.0131], ["N", 0.1646, 0.1712, 0.0132], ["N", 0.3361, 0.5026, 0.013], ["N", 0.5005, 0.8368, 0.0144], ["N", 0.4957, 0.3312, 0.0149], ["N", 0.6695, 0.6655, 0.0156], ["N", 0.8342, 0.0016, 0.0144], ["N", 0.6686, 0.1671, 0.0152], ["N", 0.8268, 0.5026, 0.0155], ["N", 0.0109, 0.8397, 0.0132], ["N", 1.0, 0.3344, 0.0139], ["Ga", 0.1674, 0.6673, 0.0561], ["Ga", 0.3322, 0.9998, 0.0564], ["Ga", 0.1663, 0.1678, 0.0565], ["Ga", 0.3332, 0.5001, 0.0564], ["Ga", 0.4993, 0.8337, 0.0574], ["Ga", 0.4989, 0.333, 0.0575], ["Ga", 0.6673, 0.6656, 0.0579], ["Ga", 0.8342, 0.0011, 0.0573], ["Ga", 0.6673, 0.1663, 0.0577], ["Ga", 0.8323, 0.5008, 0.0578], ["Ga", 0.0024, 0.8346, 0.0564], ["Ga", 0.0004, 0.3331, 0.0568], ["N", 0.0, 0.5, 0.0713], ["N", 0.1667, 0.8333, 0.0713], ["N", 0.0, 0.0, 0.0713], ["N", 0.1667, 0.3333, 0.0713], ["N", 0.3333, 0.6667, 0.0713], ["N", 0.3333, 0.1667, 0.0713], ["N", 0.5, 0.5, 0.0713], ["N", 0.6667, 0.8333, 0.0713], ["N", 0.5, 0.0, 0.0713], ["N", 0.6667, 0.3333, 0.0713], ["N", 0.8333, 0.6667, 0.0713], ["N", 0.8333, 0.1667, 0.0713], ["Ga", 0.0, 0.5, 0.1143], ["Ga", 0.1667, 0.8333, 0.1143], ["Ga", 0.0, 0.0, 0.1143], ["Ga", 0.1667, 0.3333, 0.1143], ["Ga", 0.3333, 0.6667, 0.1143], ["Ga", 0.3333, 0.1667, 0.1143], ["Ga", 0.5, 0.5, 0.1143], ["Ga", 0.6667, 0.8333, 0.1143], ["Ga", 0.5, 0.0, 0.1143], ["Ga", 0.6667, 0.3333, 0.1143], ["Ga", 0.8333, 0.6667, 0.1143], ["Ga", 0.8333, 0.1667, 0.1143], ["N", 0.1667, 0.6667, 0.1284], ["N", 0.3333, 1.0, 0.1284], ["N", 0.1667, 0.1667, 0.1284], ["N", 0.3333, 0.5, 0.1284], ["N", 0.5, 0.8333, 0.1284], ["N", 0.5, 0.3333, 0.1284], ["N", 0.6667, 0.6667, 0.1284], ["N", 0.8333, 1.0, 0.1284], ["N", 0.6667, 0.1667, 0.1284], ["N", 0.8333, 0.5, 0.1284], ["N", 0.0, 0.8333, 0.1284], ["N", 1.0, 0.3333, 0.1284], ["Ga", 0.1667, 0.6667, 0.1715], ["Ga", 0.3333, 1.0, 0.1715], ["Ga", 0.1667, 0.1667, 0.1715], ["Ga", 0.3333, 0.5, 0.1715], ["Ga", 0.5, 0.8333, 0.1715], ["Ga", 0.5, 0.3333, 0.1715], ["Ga", 0.6667, 0.6667, 0.1715], ["Ga", 0.8333, 1.0, 0.1715], ["Ga", 0.6667, 0.1667, 0.1715], ["Ga", 0.8333, 0.5, 0.1715], ["Ga", 0.0, 0.8333, 0.1715], ["Ga", 1.0, 0.3333, 0.1715], ["N", 0.0, 0.5, 0.1856], ["N", 0.1667, 0.8333, 0.1856], ["N", 0.0, 0.0, 0.1856], ["N", 0.1667, 0.3333, 0.1856], ["N", 0.3333, 0.6667, 0.1856], ["N", 0.3333, 0.1667, 0.1856], ["N", 0.5, 0.5, 0.1856], ["N", 0.6667, 0.8333, 0.1856], ["N", 0.5, 0.0, 0.1856], ["N", 0.6667, 0.3333, 0.1856], ["N", 0.8333, 0.6667, 0.1856], ["N", 0.8333, 0.1667, 0.1856], ["Ga", 0.0, 0.5, 0.2287], ["Ga", 0.1667, 0.8333, 0.2287], ["Ga", 0.0, 0.0, 0.2287], ["Ga", 0.1667, 0.3333, 0.2287], ["Ga", 0.3333, 0.6667, 0.2287], ["Ga", 0.3333, 0.1667, 0.2287], ["Ga", 0.5, 0.5, 0.2287], ["Ga", 0.6667, 0.8333, 0.2287], ["Ga", 0.5, 0.0, 0.2287], ["Ga", 0.6667, 0.3333, 0.2287], ["Ga", 0.8333, 0.6667, 0.2287], ["Ga", 0.8333, 0.1667, 0.2287], ["N", 0.1667, 0.6667, 0.2428], ["N", 0.3333, 1.0, 0.2428], ["N", 0.1667, 0.1667, 0.2428], ["N", 0.3333, 0.5, 0.2428], ["N", 0.5, 0.8333, 0.2428], ["N", 0.5, 0.3333, 0.2428], ["N", 0.6667, 0.6667, 0.2428], ["N", 0.8333, 1.0, 0.2428], ["N", 0.6667, 0.1667, 0.2428], ["N", 0.8333, 0.5, 0.2428], ["N", 0.0, 0.8333, 0.2428], ["N", 1.0, 0.3333, 0.2428], ["H", 0.3333, 1.0, 0.2652], ["H", 0.1667, 0.1667, 0.2652], ["H", 0.3333, 0.5, 0.2652], ["H", 0.5, 0.8333, 0.2652], ["H", 0.6667, 0.6667, 0.2652], ["H", 0.6667, 0.1667, 0.2652], ["H", 0.8333, 0.5, 0.2652], ["H", 0.0, 0.8333, 0.2652], ["H", 1.0, 0.3333, 0.2652], ["O", 0.7392, 0.6723, 0.7889], ["La", 0.5568, 0.3738, 0.6905], ["Hf", 0.3409, 0.0892, 0.8681], ["Hf", 0.3638, 0.0062, 0.684], ["O", 0.2968, 0.3149, 0.7077], ["Hf", 0.3626, 0.9677, 0.8032], ["O", 0.3194, 0.1734, 0.9584], ["O", 0.2043, 0.0115, 0.7081], ["O", 0.9656, 0.5904, 0.7278], ["O", 0.469, 0.1682, 0.7805], ["O", 0.4677, 0.1676, 0.7185], ["O", 0.5033, 0.9308, 0.7735], ["O", 0.5131, 0.7155, 0.86], ["O", 0.6694, 0.3374, 0.6575], ["La", 0.1224, 0.5338, 0.935], ["O", 0.5928, 0.8688, 0.9151], ["O", 0.9849, 0.4659, 0.6586], ["O", 0.4588, 0.635, 0.7089], ["La", 0.3768, 0.7272, 0.7425], ["Hf", 0.9533, 0.4377, 0.8666], ["O", 0.7221, 0.4215, 0.7753], ["O", 0.3785, 0.5197, 0.9031], ["O", 0.5253, 0.5095, 0.9602], ["O", 0.1148, 0.6022, 0.8525], ["Hf", 0.9059, 0.0081, 0.7453], ["O", 0.9353, 0.5323, 0.9031], ["Hf", 0.5263, 0.6483, 0.9341], ["Hf", 0.8817, 0.1425, 0.8106], ["O", 0.7781, 0.214, 0.7052], ["O", 0.8687, 0.7029, 0.9604], ["O", 0.8204, 0.1502, 0.9592], ["O", 0.2189, 0.9688, 0.8355], ["Hf", 0.2961, 0.5921, 0.869], ["O", 0.3463, 0.2707, 0.863], ["O", 0.4934, 0.0151, 0.96], ["O", 0.3498, 0.3321, 0.7651], ["Hf", 0.4103, 0.8655, 0.928], ["La", 0.7032, 0.735, 0.6975], ["O", 0.6761, 0.665, 0.9069], ["O", 0.5287, 0.4144, 0.8154], ["O", 0.4908, 0.1232, 0.8368], ["La", 0.1145, 0.5605, 0.8019], ["O", 0.1491, 0.3083, 0.6581], ["Hf", 0.1613, 0.3221, 0.7431], ["Hf", 0.6409, 0.3005, 0.813], ["O", 0.9958, 0.6872, 0.7909], ["O", 0.8361, 0.1501, 0.6554], ["Hf", 0.6648, 0.0181, 0.6822], ["O", 0.0104, 0.9934, 0.6578], ["Hf", 0.9623, 0.3041, 0.6841], ["La", 0.2572, 0.2881, 0.8169], ["La", 0.2234, 0.2744, 0.9154], ["O", 0.1041, 0.4084, 0.8895], ["La", 0.5856, 0.4963, 0.8655], ["Hf", 0.859, 0.627, 0.7582], ["Hf", 0.1532, 0.1349, 0.6829], ["O", 0.6687, 0.8109, 0.9636], ["La", 0.036, 0.8641, 0.9269], ["O", 0.8208, 0.6622, 0.6615], ["Hf", 0.4748, 0.1756, 0.9375], ["O", 0.9807, 0.0005, 0.9586], ["O", 0.7893, 0.7504, 0.853], ["O", 0.3007, 0.633, 0.657], ["O", 0.6558, 0.5408, 0.7325], ["O", 0.9666, 0.2187, 0.7666], ["O", 0.0116, 0.1635, 0.709], ["O", 0.3363, 0.1606, 0.6596], ["O", 0.7575, 0.4087, 0.8487], ["O", 0.7333, 0.9493, 0.7182], ["O", 0.4936, 0.6449, 0.7717], ["Hf", 0.3074, 0.1253, 0.7488], ["O", 0.8774, 0.9744, 0.903], ["O", 0.6337, 0.3013, 0.9628], ["O", 0.9697, 0.3342, 0.83], ["O", 0.1409, 0.4424, 0.7081], ["O", 0.75, 0.9877, 0.8424], ["O", 0.5201, 0.0333, 0.6555], ["O", 0.2809, 0.7205, 0.9005], ["O", 0.329, 0.7741, 0.8122], ["O", 0.1982, 0.8238, 0.9541], ["O", 0.2117, 0.8529, 0.659], ["O", 0.2109, 0.4961, 0.7647], ["O", 0.1994, 0.0567, 0.9013], ["Hf", 0.3175, 0.498, 0.6811], ["La", 0.9544, 0.8536, 0.8159], ["O", 0.8072, 0.957, 0.7842], ["O", 0.4788, 0.4951, 0.6586], ["O", 0.9417, 0.4826, 0.9629], ["O", 0.5364, 0.3257, 0.9074], ["La", 0.6456, 0.1457, 0.7502], ["Hf", 0.5597, 0.5082, 0.7732], ["Hf", 0.7996, 0.9833, 0.9417], ["O", 0.6599, 0.8592, 0.6592], ["O", 0.4735, 0.9342, 0.7076], ["O", 0.1687, 0.3581, 0.957], ["O", 0.2375, 0.945, 0.7701], ["Hf", 0.7152, 0.8529, 0.8753], ["O", 0.7215, 0.1817, 0.7993], ["O", 0.283, 0.4927, 0.8321], ["O", 0.4284, 0.0284, 0.9035], ["La", 0.0137, 0.6676, 0.6831], ["La", 0.572, 0.8077, 0.8083], ["La", 0.759, 0.4995, 0.9348], ["O", 0.0361, 0.1028, 0.8219], ["O", 0.8884, 0.8192, 0.7366], ["O", 0.3734, 0.6915, 0.9567], ["O", 0.1182, 0.1104, 0.7551]]}, "definitions": "The barrier for holes is the channel's valence edge less the insulator's, and that for electrons is the insulator's conduction edge less the channel's. By our own rule, the glass's valence edge passes over one filled level for every 20 anions, which in oxides usually puts it 0.2 to 0.7 eV under the highest, and with nitrogen can put it further. Its conduction edge passes over up to as many empty levels that are spread over fewer than ten atoms.", "run_times": ["r²SCAN and HSE06 on the channel's crystal (4 atoms): 11 s on 16 vCPUs (Intel Xeon).", "melt, quench and vibrations of the glass with PET-MAD, 6 runs (98 atoms): 1,473 to 1,861 s each on 4 vCPUs (AMD EPYC).", "r²SCAN relaxation of the glass in the DFT code, 6 runs (98 atoms): 194 to 507 s each on 16 vCPUs (AMD EPYC, Intel Xeon).", "levels of the glass in the DFT code, once with HSE06 and twice with dielectric-dependent PBE0, 6 runs (98 atoms): 481 to 1,260 s each on 16 vCPUs (AMD EPYC, Intel Xeon).", "melt and quench of the insulator on the channel with PET-MAD, 10 runs (275 atoms): 713 to 2,012 s each on 16 vCPUs (AMD EPYC, Intel Xeon).", "r²SCAN relaxation of the stack in the DFT code, 10 runs (365 atoms): 446 to 1,000 s each on 16 vCPUs (AMD EPYC, Intel Xeon)."]}